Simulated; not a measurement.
{"formula": "Ag2CdF4", "space_group": "Cmmm", "property": "Bader charges", "method": {"name": "r²SCAN, with Bader's analysis of the density", "program": "our DFT code", "known_error": "In our tests on over 100 crystals, our DFT code's and VASP's mean charges of an element differed by 0.01 e in the median, and by about 0.3 e at most, in perchlorates, where our DFT code's match a calculation with all the electrons."}, "notes": ["A Bader charge is not an oxidation state: in a salt it's usually smaller, and in an alloy it also counts how the atoms share the space.", "Our own script averages the atoms' charges, and gives any maximum of the density on a bond between two like atoms of a non-metal or metalloid to those atoms.", "The remaining notes are on the crystal's structure and ground state.", "r²SCAN puts Cu's and Ag's filled d levels too high, so such a compound's gap is typically 1 to 2 eV too narrow, and can close."], "structure": {"cell": {"a": 6.902, "b": 9.93, "c": 3.487}, "sites": [["Ag", "4e", 0.25, 0.25, 0], ["Cd", "2c", 0.5, 0, 0.5], ["F", "4g", 0.2951, 0, 0], ["F", "4j", 0, 0.2766, 0.5]], "relaxed_in": "r²SCAN", "starting_structure": "a calculated one, made by putting other elements into a structure from the Materials Project or the Crystallography Open Database and relaxing it with the learned potential PET-OMat"}, "values": {"mean_charges_e": {"Ag": 0.77, "Cd": 1.47, "F": -0.75}, "mean_basin_volumes_Å3": {"Ag": 20.2, "Cd": 14.2, "F": 14.2}}, "ground_state": {"method": "r²SCAN", "program": "our DFT code", "energy_above_hull_meV_per_atom": 83, "magnetic_order": "none"}, "notes_on_the_results": {"notes": ["The basins leave out 7% of the cell, where the density is under 0.001 electrons per bohr³."]}, "run_times": {"this_property": ["Our DFT code, r²SCAN single point with Bader charges (7 atoms, 324 k-points): 19 s on 4 vCPUs (Intel Xeon)."]}}